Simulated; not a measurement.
{"material": "amorphous SiO₂/largely crystalline HfO₂ with an oxide layer of 50% In and 50% Nb", "family": "dipole layers between amorphous silica and largely crystalline hafnia", "design": {"dopant": "Nb", "codopant": "In", "share": 50}, "added_cations_1e14_per_cm2": {"In": 3.63, "Nb": 3.63}, "method": "Learned potentials made this structure. NEP89 quenched the two films, and PET-MAD relaxed them, and then, with every mass set to 25 u, melted the middle of the stack at 5000 K, held it at 3200 K for 4.5 ps, cooled it to 1400 K in 9 ps and then to 100 K, and relaxed it. r²SCAN at 500 eV (PAW, Γ point, dipole correction) then relaxed it for up to 12 steps, towards 0.12 eV/Å. Atoms tagged 0 stayed where the potentials put them, and those tagged 2 moved as one body. The undoped stacks' and crystalline oxides' values were calculated beforehand in the DFT code, with the same PAW files. A threshold shift is the vacuum step of a blank, which is the same stack with a layer of HfO₂, less this stack's.", "check_against_measurements": "This method missed its check: for six elements, differences between mean shifts were 0.32 V off, where 0.25 was allowed and predicting no change gives 0.44. That supports a large change's direction, and not its size. The other quantities are unchecked. No measured shift was compared for In. No measured shift was compared for Nb.", "limits": "There is no silicon channel, gate metal or fixed charge, and the layer was put at the interface by hand. The potentials have no explicit long-range electrostatics. PET-MAD's energies favour large dipoles more than r²SCAN's do, so it probably exaggerates differences between layers. The slab's free faces can set its gap. The melt's height is fixed by an assumed volume for each oxide, which the added thickness mostly repeats.", "note": "This is one small glass. Its step scatters from glass to glass by 0.6 to 1.2 V, depending on the layer, so only the mean of many is a prediction. A state's shares are as the DFT code divides it among the atoms, and another division would give other shares.", "zero_of_the_shifts": "The blank only adds HfO₂ to HfO₂, which should shift nothing, yet its vacuum step lies 0.26 ± 0.05 V from that of the stack with no layer, for an unknown cause. So the zero of these shifts is unsure by about that much, and those from the blank were mostly more negative than the measured ones. This layer's mean shift is negative from the blank and positive from the stack with no layer, so the calculation doesn't show which way it moves a threshold.", "threshold_shift_of_all_cells_V": {"mean": -0.036, "standard_error": 0.068, "cells": 126, "mean_from_the_stack_with_no_layer": 0.229}, "r2SCAN": {"vacuum_step_hafnia_less_silica_eV": -2.367, "slab_gap_eV": 3.446, "highest_filled_state_shares": {"O": 0.95, "Si": 0.04, "Hf": 0.0, "In": 0.01, "Nb": 0.0}, "lowest_empty_state_shares": {"O": 0.42, "Si": 0.0, "Hf": 0.07, "In": 0.29, "Nb": 0.21}, "threshold_shift_V": 0.953, "largest_force_left_eV_per_angstrom": 0.107, "dopants": {"In": {"effective_coordination_number": 4.34, "oxygen_bond_angstrom": 2.095, "share_of_its_oxygens_on_Si": 0.39, "share_of_its_oxygens_on_Hf": 0.39}, "Nb": {"effective_coordination_number": 4.44, "oxygen_bond_angstrom": 1.919, "share_of_its_oxygens_on_Si": 0.33, "share_of_its_oxygens_on_Hf": 0.39}}, "Si_O_Si_bridges": 42, "oxygens_on_one_Si": 12, "O_O_bonds": 0}, "structure_from_the_learned_potentials": {"cell_angstrom": [10.5, 10.5, 29.0], "elements": "O O O O O Si Si O Si Si Si O Si Si O O O Si O Si Si O O Si Si Si O O O O O Si O O O O O O O O Si O O O Si O O O O O O O O Si O O O Si Si O Si Si Si O Si O Si O O O O O Hf O O O Hf O Hf O O O O O O O Hf O O O Hf Hf O O O O Hf O O O O O O Hf Hf O Hf O Hf O O Hf O O Hf Hf O O Hf O Hf O Hf O Hf O Hf O O Hf O Hf O O Hf O O O O O O O Hf Hf O O In O O O Nb Nb Nb O O O In O O O Nb In In O O O O O", "tags": "101011000000111100101101001100010011001110100001010111001011010010110110211222221212112212212221212111111112222111222112211211122212121221211211111111111111111111111111", "positions_angstrom": [[0.587, 8.624, 11.357], [6.463, 9.793, 5.079], [10.273, 7.318, 13.547], [7.145, 3.904, 5.46], [1.804, 2.779, 15.276], [9.287, 0.862, 8.812], [5.062, 9.721, 5.917], [4.737, 3.018, 6.003], [2.286, 0.317, 5.997], [1.471, 7.931, 7.266], [6.609, 5.971, 8.352], [3.157, 4.156, 7.733], [2.843, 5.085, 11.864], [1.259, 6.672, 13.711], [1.153, 8.114, 8.857], [2.446, 3.846, 12.882], [5.326, 6.929, 7.978], [5.747, 4.28, 6.195], [2.287, 7.845, 14.199], [3.699, 2.698, 7.193], [0.009, 8.623, 9.86], [3.928, 0.177, 10.417], [3.79, 0.089, 5.361], [2.281, 4.077, 14.5], [8.681, 3.822, 6.028], [6.807, 9.943, 8.346], [9.913, 10.082, 9.557], [5.327, 8.582, 11.862], [4.597, 8.189, 5.807], [6.177, 4.528, 7.746], [0.676, 4.201, 8.372], [3.833, 1.735, 9.87], [8.748, 3.639, 7.648], [8.982, 10.395, 5.14], [1.759, 6.23, 12.247], [6.856, 6.213, 9.927], [1.889, 9.407, 6.708], [8.011, 6.479, 7.631], [9.734, 2.207, 9.564], [7.645, 0.78, 8.773], [2.148, 3.94, 9.033], [4.516, 2.015, 8.412], [4.606, 2.62, 10.991], [9.978, 0.842, 7.356], [9.97, 1.032, 5.74], [5.452, 10.163, 7.456], [8.366, 7.775, 5.317], [2.345, 2.401, 9.639], [2.732, 6.909, 7.013], [0.585, 9.792, 13.595], [0.962, 0.732, 5.133], [2.55, 10.105, 15.419], [5.654, 0.603, 12.309], [2.166, 9.481, 14.009], [9.45, 2.54, 5.381], [2.49, 1.681, 6.87], [9.158, 7.654, 9.94], [7.912, 9.303, 5.658], [4.522, 10.021, 11.84], [6.679, 9.049, 9.684], [9.066, 6.73, 6.372], [10.182, 8.736, 12.711], [4.341, 6.862, 6.668], [4.889, 5.607, 5.763], [5.727, 2.216, 12.09], [9.337, 5.275, 5.69], [9.702, 3.73, 8.976], [3.246, 9.918, 12.855], [0.046, 7.358, 6.702], [2.591, 4.866, 10.279], [9.274, 4.682, 10.183], [7.828, 9.237, 7.292], [9.384, 9.522, 22.381], [1.282, 2.513, 19.868], [6.228, 4.241, 18.281], [10.497, 0.772, 22.102], [6.716, 7.771, 23.472], [5.564, 2.521, 23.911], [4.125, 2.52, 22.392], [2.756, 9.513, 23.854], [9.101, 9.556, 20.194], [0.312, 6.022, 23.917], [9.715, 2.976, 16.36], [5.565, 6.025, 23.911], [6.382, 7.431, 14.865], [9.091, 2.465, 20.114], [6.716, 4.272, 23.477], [2.755, 6.016, 23.865], [3.798, 9.538, 20.23], [10.498, 4.27, 22.105], [9.381, 2.522, 22.384], [2.487, 7.821, 19.753], [2.719, 0.77, 21.906], [5.244, 4.27, 22.095], [2.756, 2.512, 23.87], [3.807, 6.057, 20.272], [9.383, 6.022, 22.38], [3.803, 2.47, 20.228], [0.312, 2.519, 23.921], [0.958, 4.357, 18.189], [6.553, 2.528, 20.127], [1.002, 0.82, 17.966], [7.336, 6.505, 12.314], [5.062, 2.583, 18.63], [10.347, 6.069, 18.565], [7.201, 2.414, 15.655], [10.336, 9.523, 18.526], [5.246, 7.768, 22.086], [4.127, 6.018, 22.391], [2.722, 7.758, 21.906], [8.003, 2.525, 23.849], [7.708, 7.714, 19.773], [3.674, 0.662, 18.22], [1.296, 6.072, 20.006], [1.464, 7.767, 23.491], [1.463, 4.267, 23.497], [7.972, 4.272, 21.892], [6.09, 9.444, 16.655], [5.068, 5.946, 18.682], [7.972, 0.776, 21.892], [6.713, 0.772, 23.475], [9.116, 6.089, 20.223], [2.389, 0.777, 19.812], [8.003, 9.522, 23.842], [2.346, 4.289, 19.778], [1.256, 9.582, 19.966], [7.681, 0.797, 19.787], [2.72, 4.259, 21.913], [0.313, 9.519, 23.918], [4.129, 9.518, 22.383], [8.921, 0.698, 18.113], [1.465, 0.768, 23.493], [1.025, 7.819, 18.198], [0.0, 7.772, 22.097], [7.645, 4.257, 19.817], [5.564, 9.522, 23.905], [8.004, 6.025, 23.844], [9.037, 7.843, 18.242], [7.974, 7.769, 21.889], [6.56, 9.413, 19.737], [6.518, 6.025, 20.125], [5.242, 0.772, 22.09], [10.253, 2.654, 18.348], [5.073, 9.567, 18.346], [8.566, 9.214, 15.926], [3.757, 4.338, 18.361], [8.084, 4.591, 11.8], [4.557, 2.339, 16.568], [8.965, 4.387, 18.34], [6.269, 0.948, 18.258], [8.476, 4.128, 15.571], [7.562, 7.852, 10.884], [5.321, 3.458, 15.243], [8.722, 6.069, 16.149], [6.533, 4.812, 15.502], [1.287, 5.385, 14.708], [7.488, 0.51, 16.401], [4.347, 5.541, 12.219], [6.576, 7.228, 17.926], [3.985, 7.754, 18.311], [7.553, 7.671, 16.235], [5.408, 6.938, 13.138], [2.558, 1.312, 16.42], [7.147, 2.818, 11.756], [8.632, 8.919, 12.214], [5.223, 2.778, 13.55], [3.767, 4.552, 15.076], [8.818, 4.211, 13.816]]}, "structure_after_r2SCAN": {"cell_angstrom": [10.5, 10.5, 29.0], "elements": "O O O O O Si Si O Si Si Si O Si Si O O O Si O Si Si O O Si Si Si O O O O O Si O O O O O O O O Si O O O Si O O O O O O O O Si O O O Si Si O Si Si Si O Si O Si O O O O O Hf O O O Hf O Hf O O O O O O O Hf O O O Hf Hf O O O O Hf O O O O O O Hf Hf O Hf O Hf O O Hf O O Hf Hf O O Hf O Hf O Hf O Hf O Hf O O Hf O Hf O O Hf O O O O O O O Hf Hf O O In O O O Nb Nb Nb O O O In O O O Nb In In O O O O O", "tags": "101011000000111100101101001100010011001110100001010111001011010010110110211222221212112212212221212111111112222111222112211211122212121221211211111111111111111111111111", "positions_angstrom": [[0.623, 8.976, 11.311], [6.463, 9.793, 5.079], [10.146, 7.705, 13.367], [7.145, 3.904, 5.46], [1.197, 3.124, 14.947], [9.245, 0.884, 8.782], [5.062, 9.721, 5.917], [4.737, 3.018, 6.003], [2.286, 0.317, 5.997], [1.471, 7.931, 7.266], [6.609, 5.971, 8.352], [3.157, 4.156, 7.733], [2.711, 5.351, 11.74], [1.098, 7.023, 13.562], [1.153, 8.127, 8.863], [2.092, 4.146, 12.665], [5.326, 6.929, 7.978], [5.747, 4.28, 6.195], [2.102, 8.128, 14.229], [3.699, 2.698, 7.193], [0.019, 8.679, 9.85], [3.864, 0.299, 10.466], [3.79, 0.089, 5.361], [1.811, 4.404, 14.254], [8.681, 3.822, 6.028], [6.807, 9.943, 8.346], [9.796, 10.048, 9.465], [5.186, 8.737, 11.876], [4.597, 8.189, 5.807], [6.177, 4.528, 7.746], [0.676, 4.201, 8.372], [3.816, 1.822, 9.865], [8.748, 3.639, 7.648], [8.982, 10.395, 5.14], [1.783, 6.628, 12.15], [6.876, 6.171, 9.946], [1.889, 9.407, 6.708], [8.011, 6.479, 7.631], [9.723, 2.202, 9.558], [7.604, 0.809, 8.756], [2.143, 4.016, 9.017], [4.516, 2.015, 8.412], [4.629, 2.765, 10.896], [9.978, 0.842, 7.356], [9.97, 1.032, 5.74], [5.452, 10.163, 7.456], [8.366, 7.775, 5.317], [2.345, 2.515, 9.677], [2.732, 6.909, 7.013], [0.511, 10.155, 13.552], [0.962, 0.732, 5.133], [2.373, 10.419, 15.467], [5.579, 0.768, 12.361], [2.06, 9.757, 14.035], [9.45, 2.54, 5.381], [2.49, 1.681, 6.87], [9.235, 7.645, 10.096], [7.912, 9.303, 5.658], [4.442, 10.175, 11.894], [6.638, 9.047, 9.671], [9.066, 6.73, 6.372], [10.141, 9.142, 12.598], [4.341, 6.862, 6.668], [4.889, 5.607, 5.763], [5.559, 2.383, 12.153], [9.337, 5.275, 5.69], [9.708, 3.729, 8.969], [3.186, 10.164, 12.94], [0.046, 7.358, 6.702], [2.503, 5.092, 10.163], [9.276, 4.676, 10.172], [7.828, 9.237, 7.292], [8.361, 10.065, 22.096], [0.332, 3.027, 19.6], [5.3, 4.782, 17.941], [9.473, 1.315, 21.817], [5.692, 8.314, 23.187], [4.541, 3.065, 23.626], [3.101, 3.063, 22.107], [1.733, 10.056, 23.569], [8.113, 10.13, 19.913], [-0.712, 6.565, 23.632], [9.114, 3.444, 16.108], [4.541, 6.568, 23.626], [6.121, 8.02, 14.663], [8.112, 3.036, 19.898], [5.693, 4.815, 23.192], [1.731, 6.559, 23.58], [2.831, 10.077, 19.93], [9.474, 4.813, 21.82], [8.358, 3.065, 22.099], [1.515, 8.358, 19.427], [1.696, 1.313, 21.622], [4.221, 4.813, 21.811], [1.732, 3.055, 23.585], [2.825, 6.592, 19.962], [8.359, 6.565, 22.095], [2.832, 3.013, 19.956], [-0.711, 3.062, 23.636], [0.03, 4.902, 17.945], [5.582, 3.082, 19.847], [0.162, 1.308, 17.657], [7.236, 6.777, 12.301], [4.136, 3.118, 18.361], [9.375, 6.579, 18.23], [6.61, 2.998, 15.576], [9.366, 10.051, 18.183], [4.222, 8.311, 21.801], [3.104, 6.561, 22.106], [1.698, 8.301, 21.621], [6.98, 3.068, 23.564], [6.688, 8.21, 19.545], [2.828, 1.24, 17.994], [0.329, 6.638, 19.711], [0.441, 8.31, 23.206], [0.439, 4.81, 23.212], [6.949, 4.815, 21.608], [5.527, 9.909, 16.49], [4.116, 6.468, 18.369], [6.948, 1.319, 21.607], [5.69, 1.315, 23.19], [8.106, 6.54, 19.915], [1.451, 1.286, 19.525], [6.98, 10.065, 23.557], [1.394, 4.844, 19.493], [0.292, 10.102, 19.653], [6.744, 1.339, 19.536], [1.696, 4.802, 21.628], [-0.71, 10.062, 23.634], [3.106, 10.061, 22.098], [8.067, 1.345, 17.939], [0.441, 1.311, 23.208], [0.073, 8.343, 17.864], [-1.023, 8.315, 21.812], [6.7, 4.784, 19.505], [4.541, 10.065, 23.62], [6.981, 6.569, 23.559], [8.094, 8.36, 18.115], [6.951, 8.313, 21.605], [5.564, 9.906, 19.447], [5.501, 6.534, 19.86], [4.219, 1.315, 21.805], [9.365, 3.151, 18.118], [4.175, 10.106, 17.996], [8.125, 9.845, 16.093], [2.82, 4.85, 18.082], [7.827, 4.814, 11.551], [3.884, 2.81, 16.306], [8.015, 4.808, 17.998], [5.391, 1.465, 17.991], [7.941, 4.706, 15.397], [7.61, 8.033, 10.935], [4.809, 3.854, 15.018], [8.226, 6.64, 16.159], [6.0, 5.328, 14.942], [0.854, 5.709, 14.465], [6.782, 1.064, 16.22], [4.256, 5.623, 12.128], [5.738, 7.651, 17.625], [3.099, 8.302, 18.017], [6.988, 8.27, 16.202], [5.267, 7.036, 13.089], [1.792, 1.706, 16.169], [6.978, 3.065, 12.08], [8.587, 9.302, 12.088], [4.702, 2.878, 13.481], [3.252, 4.945, 14.862], [8.476, 4.772, 13.724]]}, "run_times": ["melt and quench of 2 cells with the learned potential PET-MAD, 64 runs (168 atoms): 4,223 to 6,777 s each on 4 vCPUs (AMD EPYC).", "r²SCAN relaxation, 127 runs (168 atoms): 143 to 1,041 s each on 16 vCPUs (AMD EPYC, Intel Xeon).", "HSE06 single point, 4 runs (168 atoms): 606 to 761 s each on 16 vCPUs (AMD EPYC, Intel Xeon)."]}